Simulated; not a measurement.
{"film": "amorphous In–Ga–Zn oxide (In:Ga:Zn = 2:1:3)", "defect": "an oxygen vacancy", "method": "Plane-wave PAW DFT in VASP 6.6.1, with the potentials In_d, Ga_d_GW, Zn, O and H, at 450 eV, in a periodic amorphous cell of about 72 metal atoms, made self-consistent at the one k-point (¼, ¼, ¼). Each run begins with a rough one in PBEsol, which in a charged cell gives a BRMIX warning, as it starts from neutral atoms. Every run is a single point at a structure that r²SCAN relaxed in our DFT code, in a cell that a learned potential had quenched. A defect's structure is a minimum from a search about one site. It needn't be the lowest there, nor its charge the stable one. The cell has one defect for about 100 O, and a uniform background cancels any charge. Its O are matched to the perfect film's by the least movement, which also names any vacant site, and a distance from the defect is from the nearest of that site and its H. r²SCAN and LAK are meta-GGAs, and HSE06 is a screened hybrid. A quadrupole coupling, as NMR sees it, is C_Q = eQV_zz/h, where V_zz is the largest principal value in size of the electric field gradient at the nucleus, with the atoms at rest and no spin. η is that tensor's asymmetry, from 0 to 1, and near 1 the sign of C_Q means little. Q is 2.85783 for ²H, −25.58 for ¹⁷O, 772 for ¹¹⁵In, 107 for ⁷¹Ga and 122 for ⁶⁷Zn, in mb (Pyykkö, Mol. Phys. 116, 1328, 2018), the last good to 8%. The cores are frozen, so their polarisation is left out. The atoms described are any H, any hydroxyl's O, the nearest metal to any H on metal and, where electrons are trapped, the nearby metal or pair of metals whose spheres gain most s electrons in r²SCAN. Beside an H, those must also match the metals that hold the electrons in our DFT code. If that leaves no O or no metal, the most changed one is added, which is that within 4 Å whose 1s level the defect moves most, up or down. In, Ga and Zn count as bonded to O within 2.65, 2.35 and 2.5 Å, and to H within 2.45, 2.2 and 2.25, and H to O within 1.3.", "film's_making": "The film is modelled by 7 cubic, periodic and stoichiometric cells of 162 atoms, with no surface and no hydrogen of their own. A learned potential cooled each from a melt, at 10 K/ps from 1,900 to 700 K, at no pressure. 3 more of this film's cells were dropped for beginning to crystallise. r²SCAN relaxed the cells to zero pressure, though a cube keeps a shear stress of about 1 GPa, and aged them: it put a vacancy (neutral, and +2) or a proton at each O, or a hydride beside each metal atom, relaxed, undid that and relaxed again, and kept any form that was over 0.04 eV lower with no O–O or metal–metal bond. A wider search can still find lower ones. A sputtered or ALD film isn't made so, and its structure may differ.", "known_errors": "Against PySCF's r²SCAN with all electrons in 11 small molecules, the gradients at In, Ga and Zn were on average 10 to 12% too small with the usual potentials, and 2 to 4% with semicore ones, which free the next s and p shells. With either they were about 4% too small at O, and 3% too large at H. In four cells of amorphous InGaZnO₄, semicore potentials raised In's by 10%, Ga's by 9% and Zn's by 4%. No value here is corrected for that. In five defects' cells with the usual potentials, a cutoff of 600 eV or four k-points moved an element's in r²SCAN by under 1% on average. No larger cell was tried, and no second code has repeated a film.", "lab_check": "Against seven measured couplings of Zn, Ga and O in crystalline oxides and hydroxides, r²SCAN's median miss was 20%, which misses our bar of 15%, LAK's 20% and HSE06's 18%. r²SCAN's were 20 to 26% too small at three Ga, 43% at the one Zn, and up to 17% too large at three O. With semicore potentials, which we tried afterwards, its median miss was 18%. We found none at In or H, or in a film.", "series": "Quadrupole couplings: oxygen vacancies in amorphous In–Ga–Zn oxide (In:Ga:Zn = 2:1:3)", "cell": {"name": "cell 1, site 152", "atoms_with_no_defect": "In24 Ga12 Zn36 O90", "side_Å": 12.56, "film's_density_g/cm³": 6.06}, "charge": "0", "metals_about_the_vacant_site_in_the_perfect_film": "In2GaZn", "atoms_within_4_Å_of_the_defect_or_described_below,_by_their_numbers_in_this_cell,_xyz_in_Å": "the vacant site: 0.00 0.00 0.00; Ga 32: 0.89 0.17 -1.41; In 5: -0.64 -2.01 -0.34; O 92: 1.36 1.79 -0.81; In 23: -2.02 1.11 0.83; O 102: -2.08 -0.99 1.01; O 140: 0.47 -1.84 1.68; Zn 61: 1.22 -0.27 2.35; Zn 52: 1.23 2.45 0.97; O 141: -2.34 1.05 -1.56; O 111: -0.77 2.84 0.81; O 127: 2.61 -0.66 -1.51; O 104: 2.62 0.76 1.61; O 152: 0.49 0.25 -3.25; O 95: 0.47 -2.64 -2.09; Zn 63: 3.38 -0.47 0.25; Zn 45: -1.48 0.06 -3.09; O 129: -1.63 1.47 2.95; In 15: -1.26 -2.41 2.86", "about_this_form": ["In r²SCAN this form's highest filled level lies over the conduction edge or within 0.3 eV of it, so in a larger cell the band may take its electrons.", "The perfect film here is a lower form of the cell, to which the search for this defect led."], "nuclei": [{"nucleus": "¹⁷O of atom 140", "is": "the most changed O within 4 Å", "neighbours_(and_how_many_O_each_metal_has)": "Zn at 1.86 Å (3 O), In at 2.15 Å (6 O), In at 2.17 Å (6 O), In at 2.31 Å (5 O)", "from_the_defect_Å": 2.54, "in_the_perfect_film": "Zn at 1.92 Å (4 O), In at 2.10 Å (6 O), In at 2.15 Å (6 O), In at 2.25 Å (6 O)", "moved_from_there_Å": 0.18, "in_the_perfect_film_in_r²SCAN": {"C_Q_MHz": 2.61, "η": 0.24}, "C_Q_MHz": {"r²SCAN": 2.28, "LAK": 2.29, "HSE06": 2.45}, "η": {"r²SCAN": 0.7, "LAK": 0.69, "HSE06": 0.61}}, {"nucleus": "⁷¹Ga of atom 32", "is": "a metal with a share of the trapped electrons", "neighbours": "O at 1.80, 1.88 and 1.91 Å; nearest metal In at 2.87 Å", "from_the_defect_Å": 1.67, "in_the_perfect_film": "O at 1.79, 1.85, 1.88 and 1.89 Å; nearest metal Zn at 3.01 Å", "moved_from_there_Å": 0.39, "s_electrons_gained_in_r²SCAN": 0.09, "in_the_perfect_film_in_r²SCAN": {"C_Q_MHz": -12.8, "η": 0.82}, "C_Q_MHz": {"r²SCAN": -13.8, "LAK": -13.8, "HSE06": -14.8}, "η": {"r²SCAN": 0.29, "LAK": 0.47, "HSE06": 0.34}}, {"nucleus": "¹¹⁵In of atom 5", "is": "a metal with a share of the trapped electrons", "neighbours": "O at 2.16, 2.17, 2.23, 2.28 and 2.31 Å; nearest metal Ga at 2.87 Å", "from_the_defect_Å": 2.14, "in_the_perfect_film": "O at 2.09, 2.15, 2.17, 2.23, 2.25 and 2.26 Å; nearest metal In at 3.19 Å", "moved_from_there_Å": 0.25, "s_electrons_gained_in_r²SCAN": 0.07, "in_the_perfect_film_in_r²SCAN": {"C_Q_MHz": 192, "η": 0.61}, "C_Q_MHz": {"r²SCAN": 216, "LAK": 220, "HSE06": 233}, "η": {"r²SCAN": 0.19, "LAK": 0.3, "HSE06": 0.25}}], "other_atoms_within_4_Å": {"columns": "the atom (and its neighbours), its distance from the defect in Å, C_Q in MHz in the perfect film in r²SCAN, the same here in r²SCAN, LAK and HSE06, and η here in r²SCAN", "rows": ["O 92 (GaZn2) 2.39 3.72 4.78 4.45 4.81 0.88", "In 23 (5 O, was 6 O) 2.45 148 -253 -251 -268 0.78", "O 102 (In4) 2.52 -2.09 -3.26 -3.09 -3.62 0.46", "Zn 61 (3 O, was 4 O) 2.66 30.1 56.0 57.1 56.5 0.26", "Zn 52 (5 O) 2.91 19.5 19.9 20.3 20.2 0.58", "O 141 (InGaZn2) 3.00 -1.97 -1.64 -1.61 -1.78 0.28", "O 111 (In2Zn2) 3.05 -2.42 -3.21 -3.05 -3.36 0.91", "O 127 (GaZn3) 3.09 2.35 1.73 1.65 1.83 0.20", "O 104 (Zn4) 3.17 2.43 1.53 1.46 1.57 0.64", "O 152 (InGaZn) 3.29 4.29 -3.92 -3.59 -4.07 0.97", "O 95 (InGaZn2, was InGaZn) 3.40 4.82 3.06 2.90 3.12 0.63", "Zn 63 (4 O) 3.42 -8.8 -12.4 -12.7 -13.0 0.24", "Zn 45 (4 O) 3.43 20.6 21.3 21.5 21.5 0.77", "O 129 (InGaZn) 3.67 4.32 3.87 3.69 4.00 0.87", "In 15 (6 O) 3.95 232 212 210 221 0.86"]}, "run_times": ["r²SCAN ground state, with core levels and field gradients, in VASP, 2 runs (161 to 162 atoms): 577 to 644 s each on 16 vCPUs (AMD EPYC, Intel Xeon).", "LAK ground state, with core levels and field gradients, in VASP (161 atoms): 543 s on 16 vCPUs (Intel Xeon).", "HSE06 ground state, with core levels and field gradients, in VASP (161 atoms): 2,396 s on 16 vCPUs (AMD EPYC)."]}